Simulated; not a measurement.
{"formula": "Ag2HgIrF8", "space_group": "P2/m", "property": "altermagnetism and spin splitting", "method": {"name": "r²SCAN", "program": "dft", "known_error": "Its classing of a given order agreed with a second analysis for all 137 antiferromagnets in our tests, so it is as sure as the calculated order and structure."}, "notes": ["In the calculated order, spins are opposed in all of the Ir–Ir pairs at 4.66 Å and in none at 5.33 Å. The real crystal's pattern can be another.", "The values leave out spin–orbit coupling.", "The remaining notes are on the crystal's structure and ground state.", "The magnetic orders were compared without spin–orbit coupling, which is strong on Ir, and can change which is lowest.", "r²SCAN can choose the wrong magnetic order, or give one to a crystal that really has none."], "caution": "The crystal's structure or ground state is in some doubt; see the notes after the results.", "values": {"is_altermagnet": false, "largest_spin_moment_within_a_sphere_μB": 0.45}, "structure": {"cell": {"a": 4.664, "b": 7.41, "c": 5.331, "beta": 94.24}, "sites": [["Ag", "2i", 0, 0.2574, 0], ["Hg", "1g", 0.5, 0, 0.5], ["Ir", "1h", 0.5, 0.5, 0.5], ["F", "2m", 0.1406, 0, 0.2514], ["F", "2n", 0.1502, 0.5, 0.2823], ["F", "4o", 0.3771, 0.3014, 0.7115]], "relaxed_in": "r²SCAN", "starting_structure": "a calculated one from the Alexandria database"}, "ground_state": {"method": "r²SCAN", "program": "dft", "energy_above_hull_meV_per_atom": 12, "magnetic_order": "antiferromagnetic"}, "notes_on_the_results": {"notes": ["It isn't an altermagnet, since a translation takes one spin's atoms to the other's, which makes the two spins' bands the same at every k-point. None of the orders that were searched is one.", "The remaining notes are on the crystal's structure and ground state.", "The ground state's band edges weren't searched for again with spin–orbit coupling, so its gap with that may be too wide.", "Without a U, the gap in r²SCAN of a compound with moments on an open d shell can be several times too narrow.", "Spin–orbit coupling takes the ground state's largest spin moment from 0.45 to 0.30 μB."]}}